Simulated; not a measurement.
{"material": "amorphous Hf₃₁La₂₉Al₂₇Y₁₃ oxide", "family": "amorphous high-κ oxides", "design": {"base": "Hf", "second": "La", "second_percent": 29, "third": "Al", "third_percent": 27, "fourth": "Y", "fourth_percent": 13, "nitrogen": 0}, "nominal_atomic_percent": {"Al": 10.17, "Hf": 11.68, "La": 10.92, "O": 62.34, "Y": 4.9}, "method": "One cell of this glass, which learned potentials quenched from the melt and DFT then relaxed. One cell's values scatter about the glass's. Springs kept the hot anions from pairing. So fast a quench leaves more disorder than a real glass has, and the composition may really crystallise or unmix. VASP then calculated the cells in r²SCAN+rVV10 at one k-point, without spin. A cell counts as relaxed if no force is over 0.15 eV/Å. A learned potential proposes how the ions follow a strain or a field, and directions in which it slides are pinned. That can leave one cell's modulus a fifth too high. The moduli are Voigt's averages, an upper bound. Neighbours are counted within 1.32 times the cation's usual distance to its three nearest anions, and their means are over the cations. The mean bond length averages each kind of bond's median. The formation energy is from the elements' crystals and molecules, whose runs had their own cutoff and k-meshes, with no correction. The electrons' responses are plain r²SCAN's. The spectrum is of independent electrons on a finer mesh, with the empty bands raised by HSE06's shift. Tauc's line is fitted where α is 30,000 to 200,000 per cm, and no gap is given where it ends well below the cells' lowest transitions. The index is at 633 nm, from ε∞ in a finite field, with that spectrum's dispersion.", "check_against_measurements": {"summary": "Against measurements on dense films and bulk glasses of oxides and oxynitrides, this method's mean error, and its root-mean-square error in a change, were: density 1% low and 5% (45 cases); Young's modulus 18% low and 21% (29 cases); index 1% high and 3% (34 cases); dielectric constant κ 3% low and 37% (76 cases); Tauc gap 13% low and 23% (31 cases, and 1 with no value). Over amorphous materials of all sorts, they were 1% high and 2% for 50 bond lengths, and 1% high and 13% for 53 coordination numbers. No formation energy or thermal conductivity was compared.", "properties": {"density": {"bar": "met", "least_change_taken_as_resolved": "12%"}, "Young's modulus": {"bar": "missed, with an error in a change of 21% (23% among films), against a bar of 11% and 64% for predicting no change", "least_change_taken_as_resolved": "26%"}, "refractive index": {"bar": "missed, with an error in a change of 4.1% among films, against a bar of 3.5% and 19% for predicting no change", "least_change_taken_as_resolved": "7%"}, "dielectric constant κ": {"bar": "missed, with an error in a change of 37% (45% among films), against a bar of 15% and 90% for predicting no change", "least_change_taken_as_resolved": "57%"}, "Tauc gap": {"bar": "missed, with an error in a change of 23%, against a bar of 9% and 39% for predicting no change", "least_change_taken_as_resolved": "26%"}, "mean bond length": {"bar": "missed, with an error in a change of 2.7% among films, against a bar of 2% and 22% for predicting no change", "least_change_taken_as_resolved": "4%"}, "mean coordination number": {"bar": "missed, with an error in a change of 13% (15% among films), against a bar of 10% and 69% for predicting no change", "least_change_taken_as_resolved": "17%"}}}, "atoms_in_the_cell": {"Al": 10, "Hf": 12, "La": 11, "O": 63, "Y": 5}, "density_g_per_cm3": 6.31, "youngs_modulus_gpa": 105.554, "mean_coordination": 5.816, "mean_bond_length_angstrom": 2.185, "formation_energy_ev_per_atom": -3.628, "static_dielectric_constant": 17.782, "refractive_index": 1.946, "tauc_gap_ev": 5.654, "bulk_modulus_gpa": 91.097, "shear_modulus_gpa": 40.384, "electronic_dielectric_constant": 3.687, "hse06_gap_between_levels_at_gamma_ev": 5.222, "failures": [], "structure_from_the_learned_potential": {"cubic_cell_side_angstrom": 11.256, "positions_angstrom": {"Al": [[5.257, 10.505, 8.372], [4.365, 8.343, 6.108], [0.656, 1.532, 2.45], [9.281, 2.149, 7.832], [6.552, 4.274, 2.837], [0.574, 5.701, 7.236], [0.799, 9.617, 0.38], [1.277, 4.542, 4.078], [2.507, 3.663, 6.863], [1.924, 7.653, 5.326]], "Hf": [[0.298, 3.393, 9.583], [0.272, 11.221, 8.746], [10.649, 6.984, 10.666], [3.698, 6.565, 2.963], [5.584, 10.137, 3.432], [10.611, 9.694, 6.207], [7.277, 8.07, 6.426], [11.079, 7.468, 3.035], [7.856, 4.196, 0.148], [6.072, 6.609, 9.134], [9.703, 1.324, 0.079], [8.987, 5.577, 8.199]], "La": [[9.095, 4.631, 4.71], [7.722, 0.375, 5.993], [0.123, 1.55, 5.442], [5.715, 2.774, 8.606], [8.342, 9.625, 9.556], [7.717, 7.287, 1.332], [4.62, 8.936, 0.448], [2.822, 0.901, 10.827], [9.095, 10.326, 2.645], [5.527, 5.186, 5.743], [6.182, 1.11, 0.668]], "O": [[4.259, 8.564, 2.812], [10.544, 9.427, 8.317], [9.776, 3.743, 8.526], [7.012, 4.958, 8.045], [5.211, 10.798, 10.118], [10.181, 5.646, 6.55], [4.115, 11.109, 4.344], [6.131, 5.061, 10.558], [6.313, 3.283, 1.443], [11.095, 10.929, 10.87], [7.633, 6.338, 5.551], [6.764, 9.183, 1.942], [10.23, 1.163, 2.025], [9.401, 2.714, 6.048], [6.93, 3.701, 4.434], [9.898, 0.476, 7.252], [10.088, 10.986, 4.708], [0.194, 9.233, 2.019], [3.719, 6.838, 5.207], [2.305, 2.101, 6.174], [2.82, 9.167, 5.45], [3.919, 6.582, 1.002], [10.221, 1.551, 9.388], [8.006, 7.443, 8.272], [4.051, 6.736, 9.503], [1.646, 4.806, 5.726], [2.039, 10.384, 9.28], [4.882, 0.751, 7.538], [1.337, 0.445, 3.581], [4.168, 3.995, 7.285], [9.371, 8.362, 11.198], [5.822, 8.977, 5.235], [7.202, 0.047, 3.709], [10.973, 6.173, 8.864], [11.113, 5.511, 3.672], [11.02, 6.361, 1.23], [1.417, 1.789, 9.176], [0.15, 8.245, 5.053], [7.582, 1.745, 7.88], [8.807, 5.75, 10.397], [2.427, 10.078, 0.854], [8.078, 4.969, 2.075], [4.398, 2.644, 10.569], [4.752, 11.019, 1.733], [5.444, 5.584, 3.245], [1.296, 4.246, 8.034], [1.014, 8.172, 10.597], [0.987, 10.898, 6.748], [6.82, 9.931, 7.784], [8.307, 11.177, 0.334], [9.165, 7.922, 3.038], [7.889, 2.365, 10.725], [1.551, 4.542, 10.77], [8.668, 9.349, 5.979], [2.438, 4.895, 2.815], [1.891, 7.527, 3.478], [4.062, 9.364, 7.651], [0.505, 3.044, 3.461], [1.373, 2.128, 0.99], [5.49, 7.219, 7.177], [6.538, 8.023, 10.469], [10.194, 3.45, 0.134], [1.59, 7.161, 7.047]], "Y": [[3.789, 4.938, 10.886], [2.418, 9.91, 3.158], [3.193, 0.076, 6.274], [2.376, 8.264, 8.783], [0.567, 4.294, 1.425]]}}, "structure_relaxed_by_dft": {"cubic_cell_side_angstrom": 11.237, "positions_angstrom": {"Al": [[5.241, 10.487, 8.374], [4.356, 8.319, 6.105], [0.598, 1.548, 2.385], [9.296, 2.163, 7.813], [6.571, 4.251, 2.848], [0.585, 5.68, 7.219], [0.776, 9.598, 0.38], [1.29, 4.518, 4.061], [2.507, 3.639, 6.872], [1.927, 7.629, 5.297]], "Hf": [[0.324, 3.38, 9.594], [0.284, 11.213, 8.728], [10.629, 6.975, 10.633], [3.702, 6.542, 2.971], [5.563, 10.112, 3.434], [10.615, 9.655, 6.208], [7.257, 8.065, 6.427], [11.056, 7.47, 3.033], [7.88, 4.164, 0.156], [6.063, 6.588, 9.128], [9.678, 1.343, 0.07], [8.979, 5.573, 8.187]], "La": [[9.094, 4.636, 4.699], [7.749, 0.377, 5.957], [0.143, 1.52, 5.393], [5.736, 2.756, 8.636], [8.338, 9.622, 9.537], [7.717, 7.272, 1.323], [4.604, 8.903, 0.44], [2.828, 0.878, 10.799], [9.074, 10.298, 2.612], [5.534, 5.159, 5.753], [6.179, 1.069, 0.709]], "O": [[4.257, 8.54, 2.815], [10.556, 9.398, 8.311], [9.787, 3.745, 8.535], [7.009, 4.93, 8.023], [5.192, 10.794, 10.119], [10.172, 5.63, 6.541], [4.104, 11.1, 4.35], [6.128, 5.046, 10.542], [6.393, 3.238, 1.461], [11.066, 10.907, 10.836], [7.63, 6.334, 5.551], [6.731, 9.188, 1.911], [10.144, 1.169, 2.029], [9.451, 2.725, 6.039], [6.943, 3.677, 4.45], [9.922, 0.488, 7.256], [10.063, 10.94, 4.705], [0.175, 9.23, 2.018], [3.726, 6.816, 5.182], [2.293, 2.081, 6.17], [2.822, 9.142, 5.438], [3.969, 6.569, 1.009], [10.224, 1.563, 9.377], [7.986, 7.423, 8.269], [4.039, 6.759, 9.508], [1.634, 4.764, 5.721], [2.061, 10.377, 9.249], [4.862, 0.764, 7.562], [1.321, 0.466, 3.491], [4.167, 3.976, 7.301], [9.362, 8.366, 11.182], [5.809, 8.967, 5.227], [7.177, 0.061, 3.679], [10.974, 6.187, 8.827], [11.113, 5.501, 3.65], [10.957, 6.383, 1.235], [1.436, 1.785, 9.128], [0.153, 8.211, 5.042], [7.595, 1.759, 7.825], [8.801, 5.752, 10.37], [2.405, 10.068, 0.84], [8.073, 4.987, 2.094], [4.376, 2.654, 10.598], [4.685, 11.006, 1.756], [5.427, 5.522, 3.253], [1.308, 4.238, 8.048], [1.016, 8.16, 10.588], [0.997, 10.855, 6.72], [6.798, 9.911, 7.785], [8.296, 11.16, 0.309], [9.138, 7.924, 3.062], [7.842, 2.347, 10.651], [1.5, 4.598, 10.776], [8.666, 9.342, 6.041], [2.436, 4.88, 2.788], [1.89, 7.512, 3.451], [4.058, 9.342, 7.646], [0.486, 3.041, 3.418], [1.186, 2.128, 0.85], [5.476, 7.204, 7.168], [6.525, 8.009, 10.454], [10.065, 3.484, 0.169], [1.605, 7.131, 7.013]], "Y": [[3.768, 4.936, 10.878], [2.431, 9.919, 3.137], [3.192, 0.065, 6.29], [2.347, 8.242, 8.761], [0.488, 4.337, 1.442]]}}, "run_times": ["melt and quench on the learned potential PET-MAD-S 1.6 (with VASP's single points, to correct its pressure), 6 runs (98 to 101 atoms): 6,539 to 8,819 s each on 4 vCPUs (AMD EPYC).", "r²SCAN+rVV10 relaxation in VASP, 6 runs (98 to 101 atoms): 374 to 2,736 s each on 16 vCPUs (AMD EPYC, Intel Xeon).", "r²SCAN response to a field in VASP, 4 runs (98 to 101 atoms): 1,539 to 4,202 s each on 16 vCPUs (AMD EPYC, Intel Xeon).", "r²SCAN+rVV10 force constants in VASP, 4 runs (98 to 101 atoms): 1,258 to 1,670 s each on 16 vCPUs (AMD EPYC).", "r²SCAN+rVV10 elastic constants in VASP, 6 runs (98 to 101 atoms): 1,131 to 4,990 s each on 16 vCPUs (AMD EPYC, Intel Xeon).", "HSE06 levels in VASP, 4 runs (98 to 101 atoms): 273 to 1,046 s each on 16 vCPUs (AMD EPYC, Intel Xeon).", "r²SCAN optical spectrum in VASP, 4 runs (98 to 101 atoms): 1,067 to 1,429 s each on 16 vCPUs (AMD EPYC, Intel Xeon)."]}